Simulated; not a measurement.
{"material": "amorphous Ga₄₃Sn₄₀Zn₁₇ oxide", "nominal_atomic_percent": {"Ga": 16.44, "O": 61.76, "Sn": 15.3, "Zn": 6.5}, "how_its_cells_were_made": "The learned potential PET-MAD-S 1.6 cooled 6 melts of about 98 atoms (starting temperature 3300 to 3500 K) at 72 to 77 K/ps, with its pressure corrected to DFT's, to 45% of their starting temperature, and then to 300 K in a few ps. VASP, in r²SCAN+rVV10 without spin, then relaxed each glass's atoms and volume at 0 K. Springs kept the hot anions from pairing. So fast a quench leaves more disorder than a real glass has, and the composition may really crystallise or unmix.", "cell": "Number 2 of 6. One cell's values scatter about the glass's.", "atoms_in_the_cell": {"Ga": 16, "O": 61, "Sn": 15, "Zn": 7}, "structure": {"method": "A learned potential's quench, last relaxed in r²SCAN+rVV10 by our DFT code.", "cubic_cell_side_angstrom": 10.78, "positions_angstrom": {"Ga": [[10.64, 3.63, 4.65], [0.89, 6.69, 9.68], [7.35, 10.59, 5.54], [4.9, 3.94, 4.63], [2.35, 6.95, 1.63], [0.82, 9.92, 9.26], [3.97, 6.32, 9.63], [5.38, 3.71, 9.84], [1.19, 1.02, 6.66], [4.88, 5.38, 1.85], [8.73, 5.89, 9.18], [2.39, 1.97, 8.99], [0.6, 9.58, 1.47], [5.77, 5.29, 7.08], [5.61, 2.38, 1.92], [7.86, 6.76, 5.97]], "O": [[2.42, 6.5, 8.67], [3.99, 8.49, 3.55], [5.96, 3.7, 6.07], [0.6, 8.39, 10.41], [10.51, 5.61, 8.76], [1.38, 2.81, 10.26], [10.68, 9.15, 4.76], [3.81, 8.43, 6.4], [7.72, 5.22, 7.08], [9.67, 3.79, 0.77], [3.91, 0.55, 4.03], [0.83, 8.58, 7.75], [6.81, 6.89, 4.43], [1.28, 2.78, 2.09], [1.71, 7.11, 5.03], [5.64, 4.04, 2.94], [9.26, 6.6, 2.96], [0.82, 1.95, 4.69], [7.11, 9.31, 10.22], [3.63, 7.33, 0.43], [9.48, 9.46, 1.37], [6.71, 2.81, 8.58], [4.43, 9.97, 1.07], [9.74, 9.92, 8.85], [7.45, 4.85, 9.89], [4.82, 4.99, 8.57], [5.31, 7.63, 9.43], [7.09, 1.31, 6.54], [2.04, 10.46, 5.68], [8.34, 7.6, 8.65], [3.8, 2.19, 1.79], [6.42, 2.85, 0.36], [1.96, 0.27, 8.38], [5.74, 9.78, 5.01], [6.14, 7.19, 6.85], [4.09, 1.49, 6.59], [5.36, 10.2, 7.87], [0.91, 0.12, 0.2], [9.26, 6.72, 0.14], [4.17, 4.69, 0.24], [1.2, 5.82, 0.62], [3.24, 5.75, 2.75], [3.14, 3.42, 4.38], [9.08, 1.37, 10.6], [9.3, 3.17, 8.21], [0.81, 4.63, 5.88], [9.56, 7.23, 6.06], [8.43, 10.53, 4.15], [6.73, 9.07, 2.2], [7.88, 9.3, 6.76], [4.22, 2.22, 9.31], [4.3, 5.66, 5.38], [1.57, 2.63, 7.47], [10.21, 0.4, 6.34], [9.75, 1.23, 2.48], [1.32, 10.68, 2.97], [0.45, 4.92, 3.36], [8.94, 3.21, 5.02], [6.43, 0.95, 2.65], [1.21, 8.1, 2.42], [6.1, 6.65, 1.46]], "Sn": [[10.19, 5.53, 1.58], [2.45, 1.7, 3.29], [9.09, 8.71, 10.35], [2.21, 5.25, 4.53], [9.95, 9.14, 6.81], [5.01, 7.6, 5.03], [10.36, 0.32, 4.19], [3.97, 10.41, 6.0], [10.76, 1.89, 0.81], [6.61, 8.66, 8.29], [7.96, 3.16, 6.72], [5.5, 1.4, 7.92], [5.51, 8.41, 0.54], [8.27, 3.05, 10.1], [5.14, 10.17, 2.91]], "Zn": [[8.15, 0.03, 2.14], [1.95, 9.0, 4.15], [2.16, 7.52, 6.95], [2.63, 3.5, 0.8], [7.55, 7.36, 2.66], [10.51, 7.23, 4.31], [0.31, 4.06, 7.76]]}}, "density": {"method": "The volume that VASP's r²SCAN+rVV10 gave after the learned potential's quench.", "known_error": "It was 4% from the measured density (root mean square) in 45 oxide glasses and dense films.", "g_per_cm3": 5.74}, "thermal_conductivity": {"method": "Calculated by the harmonic theory of Allen and Feldman, in r²SCAN+rVV10 without spin, by our plane-wave PAW DFT code. That relaxed the cell's atoms again at its volume, to 0.003 eV/Å, and found its force constants by perturbation theory, at 500 eV and Γ. They were interpolated to 4×4×4 wavevectors, with the long-ranged forces of the Born charges. A mode's diffusivity sums its couplings to the others by the heat flux, and we gave that sum's delta function a Gaussian's standard deviation of 1.1 meV, which is four spacings of the lower half of the modes. The modes have Bose–Einstein statistics, and the structure is frozen at every temperature. Anharmonicity, the long free paths of sound waves, any electrons' heat and a film's interfaces are left out.", "known_error": "It usually reads low, and it failed its check on films. For about 55 bulk oxide glasses at room temperature, it gave a median 0.8 of the measured value, and 0.65 to 1.1 for eight in ten. About a quarter of those were measured as diffusivities, which we multiplied by our own heat capacities. For 19 oxide and nitride films the median was 0.8 too, but that range was 0.5 to 1.6, and it predicted the changes between one laboratory's films no better than assuming none. In–Zn and In–Ga–Zn oxides read 0.45 to 0.75, and no oxide of Hf or Zr could be checked. Other temperatures are nearly unchecked, and the cold values can be much lower still, as Si₃N₄'s was at 100 K.", "at_300_k_w_per_m_k": 0.747, "along_x_y_and_z_at_300_k_w_per_m_k": [0.759, 0.711, 0.77], "by_temperature_w_per_m_k": {"100 K": 0.405, "150 K": 0.54, "200 K": 0.634, "250 K": 0.7, "300 K": 0.747, "400 K": 0.805, "500 K": 0.837, "600 K": 0.856}}, "dielectric_response": {"method": "Perturbation theory in r²SCAN+rVV10 by our DFT code, on a shifted 2×2×2 mesh, with the ions' part from the harmonic modes at Γ. One soft mode can dominate that part in a cell.", "known_error": "These weren't themselves checked against measurements. In 356 oxide cells both constants were a median 2% above those of a method in VASP, whose static constant erred by about 25% against measured oxides. That one was 1.6 to 1.8 times too high for five of nine films with much La or Zr, and only 0.4 to 0.6 of the four highest measured constants, those of Nb₂O₅, SrTa₂O₆, LaLuO₃ and a bismuth borate.", "electronic_dielectric_constant": 3.84, "static_dielectric_constant": 12.8, "mean_born_charges_e": {"Ga": 2.93, "O": -1.99, "Sn": 3.94, "Zn": 2.24}}, "run_times": ["r²SCAN+rVV10 relaxation, perturbation theory with a field and Allen–Feldman sums in our DFT code (99 atoms): 613 s on 16 vCPUs (AMD EPYC)."]}